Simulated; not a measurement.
{"formula": "BaCaZnAs2", "space_group": "Cmc2_1", "property": "relaxed structure and formation energy", "method": {"name": "r²SCAN+rVV10", "program": "dft", "known_error": "On compounds with a large volume per atom in our tests, it missed measured formation enthalpies by 0.06 eV per atom and volumes by 1.7% on average. Its competing phases and elements may have used any of our builds. Put on one zero, their energies agreed within 0.13 meV per atom in nine of ten, but about one magnetic run in fifty ended in another state."}, "notes": ["A learned potential took the relaxation's first steps, and DFT finished it. No distortion of lower symmetry was looked for, except any that an order of spins or orbitals brings, so the crystal may be unstable against one.", "The hull is built from a list of measured and predicted phases of these elements, in the same method. Most of those were relaxed by a learned potential and then loosely by DFT, which in a few left the potential's cell as it was.", "A label such as As1 counts that element's sites, in the structure's order.", "The formation energy is relative to bcc Ba, fcc Ca, hcp Zn and grey As.", "Our list of phases has no other structure of this formula, so none was compared."], "caution": "Some of these results are doubtful; see the notes after them.", "values": {"formation_energy_eV_per_atom": -1.2, "energy_above_hull_meV_per_atom": 0, "cohesive_energy_eV_per_atom": 3.65, "band_gap_eV": 0.79, "gap_is_direct": false, "least_direct_gap_eV": 0.94, "density_g_per_cm3": 4.96, "volume_Å3_per_atom": 26.29, "magnetic_order": "none", "dimensions_of_bonding": 3, "is_polar": true, "nearest_neighbours_Å": {"Zn–As": 2.55, "Ca–As": 2.91, "Ba–As": 3.26}, "neighbours": {"Ba": "6 As (5 at 3.26 to 3.32 and 1 at 3.92 Å), 1 Ca at 3.72 Å and 3 Zn (1 at 3.74 and 2 at 3.87 Å) [BaAs₆ octahedron, uneven bonds, angles 81 to 105°]", "Ca": "5 As (1 at 2.91, 2 at 2.96 and 2 at 3.02 Å) and 2 Zn at 3.11 Å [1 more As at 3.59 Å]", "Zn": "4 As (2 at 2.55, 1 at 2.65 and 1 at 2.68 Å) and 2 Ca at 3.11 Å [ZnAs₄ tetrahedron, angles 98 to 116°]", "As1": "2 Zn at 2.55 Å (116° apart), 1 Ca at 2.91 Å and 4 Ba (2 at 3.26, 1 at 3.29 and 1 at 3.92 Å)", "As2": "2 Zn at 2.65 and 2.68 Å (122° apart), 4 Ca (2 at 2.96 and 2 at 3.02 Å) and 2 Ba at 3.32 Å"}, "shortest_distances_of_other_pairs_Å": {"Ca–Ca": 3.61}, "lowest_mixture_of_other_formulas": [{"formula": "Ba2ZnAs2", "space_group": "Ibam", "share_of_atoms": 0.5, "formation_energy_eV_per_atom": -1.173, "structure_is_from": "the Materials Project"}, {"formula": "Ca2ZnAs2", "space_group": "Cmc2_1", "share_of_atoms": 0.5, "formation_energy_eV_per_atom": -1.164, "structure_is_by_analogy": true}], "energy_above_that_mixture_meV_per_atom": -32}, "structure": {"cell": {"a": 4.327, "b": 17.239, "c": 7.05}, "sites": [["Ba", "4a", 0, 0.2016, 0], ["Ca", "4a", 0, 0.023, 0.2969], ["Zn", "4a", 0, 0.4111, 0.1373], ["As", "4a", 0, 0.1578, 0.5457], ["As", "4a", 0, 0.4442, 0.5086]], "relaxed_in": "r²SCAN+rVV10", "before_relaxation": {"source": "a guess, made by putting other elements into another crystal's structure, and relaxing or resizing it with learned potentials", "space_group": "Cmc2_1", "cell": {"a": 4.348, "b": 17.309, "c": 7.082}, "sites": [["Ba", "4a", 0, 0.2017, 0], ["Ca", "4a", 0, 0.0223, 0.2911], ["Zn", "4a", 0, 0.4116, 0.1313], ["As", "4a", 0, 0.1578, 0.5415], ["As", "4a", 0, 0.4442, 0.502]]}}, "notes_on_the_results": {"notes": ["Through its 6 As, Ba shares a face with 1 Ca, edges with 6 Ba, 1 Ca and 3 Zn, and corners with 2 Ba (Ba–As–Ba 156°), 7 Ca and 6 Zn. Through its 5 As, Ca shares a face with 1 Ba, edges with 1 Ba, 4 Ca and 4 Zn, and corners with 7 Ba, 4 Ca (Ca–As–Ca 141°) and 2 Zn. Through its 4 As, Zn shares edges with 3 Ba and 4 Ca, and corners with 6 Ba, 2 Ca and 4 Zn (Zn–As–Zn 116 to 122°).", "The relaxed crystal is itself among the listed phases, one built by analogy with a form of BaCaZnP₂.", "No moments survive from a start with parallel spins.", "The band gap is indirect, from Γ to the zone-boundary point k = (0, 1, 0). The least direct gap lies at the zone-boundary point k = (0, 1, 0). Here k is in the reciprocal axes of the conventional cell.", "At its size, the gap in r²SCAN+rVV10 is typically 20 to 40% too narrow, by our tests, and can be under half the real one."]}, "run_times": {"relaxation_and_ground_state": ["The learned potential PET-MAD, first guess at the structure, which DFT may not use (10 atoms): 10 s on 4 vCPUs (AMD EPYC).", "r²SCAN+rVV10 single point, 3 runs (10 atoms): from 29 s (40 k-points, spin-polarised) to 32 s (162 k-points) on 4 vCPUs (AMD EPYC), summing to 93 s.", "r²SCAN+rVV10 relaxation (10 atoms, 80 k-points, 5 steps): 13 s on 16 vCPUs (AMD EPYC).", "r²SCAN+rVV10 single point with band energies (10 atoms, 120 k-points, bands at 99 k-points): 17 s on 16 vCPUs (AMD EPYC).", "r²SCAN+rVV10 single point with band energies (10 atoms, 120 k-points, bands at 8 k-points): 25 s on 4 vCPUs (AMD EPYC).", "Together these used 17 vCPU-minutes."]}}